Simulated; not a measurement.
{"formula": "Si2CN4", "space_group": "Aea2", "property": "a dopant's or impurity's charge states, levels and formation energy", "of": {"defect": "Se on N's site", "site": ["N", "8b", 0.0282, 0.0856, 0.0553]}, "series": ["Guests on N's site in Si2CN4 (Aea2)", "Se on N's site in different crystals"], "results": {"r²SCAN": {"method": {"name": "r²SCAN supercell at one k-point, searched from several starting structures in PBEsol, corrected for its size, and set against HSE06's band edges, with the energies of the states that are stable or nearly so from a larger supercell of 168 atoms", "program": "VASP 6.6.1 for the supercells and the alignment of the band edges, and our DFT code for the host's permittivities, gap in HSE06 and competing phases, with our own scripts for the search, the relaxations and the size correction", "known_error": "As it's run here, 16 levels of single donors were 0.12 eV from measured ones on average, or 39% of their mean depth. It gave no value for 4 more, which may be the harder ones. The tests of the method as it's run here weren't blind: the calculation, and our rules for which values count, were refined after results on those cases had been seen, though nothing was fitted to them. With earlier builds and no larger supercell, a blind test missed our pass mark on 20 donors, whose depths were 0.15 eV from measured ones on average (75% of the mean depth). Formation energies were checked only for 8 interstitial 3d metals in Si, and were 0.43 eV (16%) from measured ones on average, and mostly too low.", "formation_energies": "They are VASP's, all lowered by 0.07 eV, which is our DFT code's difference from it on single points at a charge of 0, each with its own elements. That is because VASP's PAW files here are lighter."}, "values": {"host_band_gap_in_HSE06_eV": 5.77, "stable_charges": [1, 0, -1], "transition_levels": [{"charges": "+1/0", "above_valence_band_eV": 2.51, "below_conduction_band_eV": 3.27}, {"charges": "0/-1", "above_valence_band_eV": 3.63, "below_conduction_band_eV": 2.15}], "formation_energy_with_fermi_level_at_valence_band_top_eV": {"+1": 0.57, "0": 3.07, "-1": 6.7}, "formation_energy_with_fermi_level_in_mid_gap_eV": 3.07, "growth_for_these_energies": {"chemical_potentials_from_elements_at_0_K_eV": {"Se": 0.0, "N": 0.0}, "in_equilibrium_with": ["the phases into which the crystal would decompose, in its place", "elemental Se"]}, "unpaired_electrons": {"+1": 0, "0": 1, "-1": 0}, "capture_of_a_carrier": {"charge_before": 1, "captures": "electron", "zero_phonon_line_eV": 3.27, "relaxation_energy_eV": 1.54, "mean_phonon_energy_meV": 95, "huang_rhys_factor": 16.2, "classical_barrier_to_nonradiative_capture_eV": 0.48, "emission_peak_if_radiative_eV": 1.73, "emission_width_at_300_K_eV": 0.92}}, "bader_charges": {"method": "Bader's partition of r²SCAN's density in our DFT code, on VASP's structures and spins, in units of e. They are usually much smaller than formal charges.", "by_the_cell's_charge": {"+1": {"guest": 0.02, "atom_that_it_replaces": -1.81, "nearest_neighbours": [{"element": "Si", "count": 1, "mean_charge": 3.09, "in_the_perfect_crystal": 3.25}, {"element": "C", "count": 1, "mean_charge": 0.82, "in_the_perfect_crystal": 1.94}]}, "0": {"guest": -0.45, "atom_that_it_replaces": -1.81, "nearest_neighbours": [{"element": "Si", "count": 1, "mean_charge": 3.06, "in_the_perfect_crystal": 3.25}, {"element": "C", "count": 1, "mean_charge": 0.73, "in_the_perfect_crystal": 1.94}]}, "−1": {"guest": -1.16, "atom_that_it_replaces": -1.81, "nearest_neighbours": [{"element": "Si", "count": 1, "mean_charge": 3.0, "in_the_perfect_crystal": 3.25}, {"element": "C", "count": 1, "mean_charge": 0.87, "in_the_perfect_crystal": 1.94}]}}}, "second_code": {"method": "Our DFT code repeated the stable states in r²SCAN as single points on VASP's structures and spins, with its own PAW files and its own energies of the elements. It then searched each for a lower electronic state, with the spin free and the atoms held. The structures, the band edges, any change in a larger supercell and any hydrogen-like estimate are taken from the first calculation, so those aren't checked.", "levels_above_valence_band": {"(+1/0)": {"VASP_eV": 2.51, "dft_eV": 2.55, "difference_as_percent_of_the_gap": 0.8}, "(0/−1)": {"VASP_eV": 3.63, "dft_eV": 3.62, "difference_as_percent_of_the_gap": -0.1}}, "formation_energy_from_the_elements_in_mid_gap": {"VASP_eV": 3.14, "dft_eV": 3.07, "difference_as_percent": -2.1}, "search_by_charge": {"+1": "It found no state more than 0.05 eV lower.", "0": "It found no state more than 0.05 eV lower.", "−1": "It found no state more than 0.05 eV lower."}}, "g0w0": {"method": "Our DFT code ran G₀W₀ from r²SCAN, without spin–orbit coupling, on the host's own cell, with a k-mesh of 3×3×3, and on the defect's closed shells, with the supercell's 84 sites and one k-point. A closed shell's quasiparticle gives the level with the atoms held, and our own code corrects that for the cell's size, taking its charge as a point. VASP's energy of the relaxation that follows is added where an electron leaves, and subtracted where one arrives. A level that takes several electrons at once is the mean of its steps. These levels weren't converged in the cell's size or checked against measurements, and a d or f level can depend strongly on the functional from which G₀W₀ starts.", "host's_gap_eV": 7.07, "levels": {"(+1/0)": {"r²SCAN's_level_as_percent_of_HSE06's_gap": 43, "G₀W₀'s_level_above_its_valence_band_eV": 3.14, "as_percent_of_its_gap": 44, "steps": [{"from_charge": 1, "to_charge": 0, "G₀W₀'s_level_with_the_atoms_held_eV": 4.68, "r²SCAN's_relaxation_energy_eV": 1.54}]}, "(0/−1)": {"r²SCAN's_level_as_percent_of_HSE06's_gap": 63, "G₀W₀'s_level_above_its_valence_band_eV": 4.32, "as_percent_of_its_gap": 61, "steps": [{"from_charge": -1, "to_charge": 0, "G₀W₀'s_level_with_the_atoms_held_eV": 3.19, "r²SCAN's_relaxation_energy_eV": 1.14, "change_in_a_larger_supercell_eV": -0.01}]}}}}, "HSE06": {"method": {"name": "HSE06 supercell at one k-point, with the atoms relaxed from where r²SCAN left them after a search in PBEsol, and corrected for its size, with r²SCAN's changes of energy in a larger supercell of 168 atoms", "program": "Our DFT code, after the semilocal runs in VASP 6.6.1, with our own scripts for the search, the relaxations and the size correction", "known_error": "As it's run here, 19 levels of single donors were 0.10 eV from measured ones on average, or 32% of their mean depth. It gave no value for 1 more, which may be the harder ones. The tests of the method as it's run here weren't blind: the calculation, and our rules for which values count, were refined after results on those cases had been seen, though nothing was fitted to them. With an earlier build of VASP, no larger supercell and the atoms held, a blind test missed our pass mark on 20 donors, whose depths were 0.13 eV from measured ones on average (59% of the mean depth)."}, "values": {"host_band_gap_eV": 5.78, "stable_charges": [1, 0, -1], "transition_levels": [{"charges": "+1/0", "above_valence_band_eV": 2.57, "below_conduction_band_eV": 3.21}, {"charges": "0/-1", "above_valence_band_eV": 3.63, "below_conduction_band_eV": 2.16}], "capture_of_a_carrier": {"charge_before": 1, "captures": "electron", "zero_phonon_line_eV": 3.21, "relaxation_energy_eV": 1.56, "mean_phonon_energy_meV": 103, "huang_rhys_factor": 15.1, "classical_barrier_to_nonradiative_capture_eV": 0.44, "emission_peak_if_radiative_eV": 1.65, "emission_width_at_300_K_eV": 0.96}}}, "DD-RSH-CAM": {"method": {"name": "DD-RSH-CAM supercell at one k-point, with the atoms relaxed from where r²SCAN left them after a search in PBEsol, and corrected for its size, with r²SCAN's changes of energy in a larger supercell of 168 atoms", "program": "Our DFT code, after the semilocal runs in VASP 6.6.1, with our own scripts for the search, the relaxations and the size correction", "known_error": "As it's run here, 20 levels of single donors were 0.15 eV from measured ones on average, or 50% of their mean depth, and mostly too deep. The tests of the method as it's run here weren't blind: the calculation, and our rules for which values count, were refined after results on those cases had been seen, though nothing was fitted to them. With an earlier build of VASP, no larger supercell and the atoms held, a blind test missed our pass mark on 17 donors, whose depths were 0.19 eV from measured ones on average (79% of the mean depth)."}, "values": {"host_band_gap_eV": 7.46, "stable_charges": [1, 0, -1], "transition_levels": [{"charges": "+1/0", "above_valence_band_eV": 3.51, "below_conduction_band_eV": 3.95}, {"charges": "0/-1", "above_valence_band_eV": 4.57, "below_conduction_band_eV": 2.89}], "capture_of_a_carrier": {"charge_before": 1, "captures": "electron", "zero_phonon_line_eV": 3.95, "relaxation_energy_eV": 1.68, "mean_phonon_energy_meV": 115, "huang_rhys_factor": null, "classical_barrier_to_nonradiative_capture_eV": 0.76, "emission_peak_if_radiative_eV": 2.26, "emission_width_at_300_K_eV": 1.05}}}}, "agreement": "The functionals r²SCAN, HSE06 and DD-RSH-CAM agree that this defect can turn positive (a donor level) or negative (an acceptor level), and that it is stable at a charge of +1, 0 and −1. A level counts here however deep it is, and needn't dope the crystal. Of the levels that can be compared, (+1/0) differs most: r²SCAN, HSE06 and DD-RSH-CAM put it 44%, 44% and 47% of the way up their gaps, and differ by 3% of the gap. These results aren't independent: the hybrids start from r²SCAN's structures and spins, or from each other's, and try no other charge, and r²SCAN takes HSE06's band edges.", "formation_energy_from_the_elements_in_mid_gap": {"about": "The guest comes from its element at 0 K, and any atom that it replaces returns to its own, so no compound limits their chemical potentials. The Fermi level is in the middle of HSE06's gap, and each method has its own lowest charge there. The elements have r²SCAN's structures and magnetic orders in each method, but for weak moments and moves worth under 0.05 eV, and any change that r²SCAN found in a larger supercell is added in each. Unless it's noted otherwise, the r²SCAN and rev-vdW-DF2 values are VASP's, shifted by our DFT code's difference from it on single points in r²SCAN. The HSE06 value comes from the same code and supercells as its levels, with no dispersion forces. The rev-vdW-DF2 value comes from single points in VASP on r²SCAN's structures and spins, at each charge within 0.5 eV of the lowest in r²SCAN. HSE06's and rev-vdW-DF2's formation energies haven't been checked against measurements.", "r²SCAN": {"program": "VASP, shifted towards our DFT code", "charge": 0, "energy_eV": 3.07}, "HSE06": {"program": "our DFT code", "charge": 0, "energy_eV": 3.1, "by_charge_with_fermi_level_at_valence_band_top_eV": {"+1": 0.54, "0": 3.1, "−1": 6.73}}, "rev-vdW-DF2": {"program": "VASP, shifted towards our DFT code", "charge": 0, "energy_eV": 3.04}, "agreement": {"on_the_sign": "they agree", "spread_eV": 0.06, "spread_as_percent_of_the_mean_size": 2}}, "explaining_quantities": {"about": "These are for the first supercell, and the charges that came out stable, except those whose energy is only an estimate. Each functional relaxes from the last one's structure, and stops once it's predicted to gain under 8 meV more (16 in r²SCAN, after its first step), so distances may be a few hundredths of an Å off its own minimum, or still the last one's. One k-point can split bonds that should be equal, by as much as 6% for a soft centre in a narrow gap, and so a splitting of that size doesn't show a real distortion. A guest's move off its site may be false too. Orbitals are Kohn–Sham ones at the supercell's one k-point, which misses the band edges, and count from that functional's own valence-band top with no correction for the cell's charge, so they aren't transition levels. The nearest atoms needn't all be bonded.", "host_band_edges_on_r²SCAN's_structure_with_the_mean_potentials_aligned": {"r²SCAN": {"valence_band_top_eV": 0.0, "conduction_band_bottom_eV": 4.94}, "HSE06": {"valence_band_top_eV": -0.61, "conduction_band_bottom_eV": 5.17}}, "host_static_permittivity_in_r²SCAN_principal_values": [5.0, 5.1, 8.9], "r²SCAN": {"moments_and_shares": "within VASP's atomic spheres", "nearest_atoms_of_the_replaced_atom_Å": {"C": [1.21]}, "by_charge": {"+1": {"nearest_atoms_Å": {"C": [1.75]}, "guest_off_its_site_Å": 0.92, "largest_move_of_a_host_atom_Å": 0.49, "the_cell's_moment_μB": 0, "highest_filled_orbital": {"eV": -0.04, "percent_on_the_guest": 0}, "lowest_empty_orbital": {"eV": 2.97, "percent_on_the_guest": 16}}, "0": {"nearest_atoms_Å": {"C": [1.9], "Si": [2.26]}, "guest_off_its_site_Å": 0.82, "largest_move_of_a_host_atom_Å": 0.72, "the_cell's_moment_μB": 1, "moment_on_the_guest_μB": 0.17, "highest_filled_orbital": {"eV": 1.72, "percent_on_the_guest": 30}, "lowest_empty_orbital": {"eV": 3.34, "percent_on_the_guest": 31}}, "-1": {"nearest_atoms_Å": {"Si": [2.15], "C": [2.51]}, "guest_off_its_site_Å": 0.9, "largest_move_of_a_host_atom_Å": 1.29, "the_cell's_moment_μB": 0, "highest_filled_orbital": {"eV": 2.37, "percent_on_the_guest": 60}, "lowest_empty_orbital": {"eV": 5.06, "percent_on_the_guest": 0}}}}, "HSE06": {"moments_and_shares": "Hirshfeld's and Voronoi's, in our DFT code", "nearest_atoms_of_the_replaced_atom_Å": {"C": [1.2]}, "by_charge": {"+1": {"nearest_atoms_Å": {"C": [1.75]}, "guest_off_its_site_Å": 0.91, "largest_move_of_a_host_atom_Å": 0.46, "the_cell's_moment_μB": 0, "highest_filled_orbital": {"eV": -0.05, "percent_on_the_guest": 0}, "lowest_empty_orbital": {"eV": 4.0, "percent_on_the_guest": 13}}, "0": {"nearest_atoms_Å": {"C": [1.89], "Si": [2.25]}, "guest_off_its_site_Å": 0.81, "largest_move_of_a_host_atom_Å": 0.71, "the_cell's_moment_μB": 1, "moment_on_the_guest_μB": 0.22, "highest_filled_orbital": {"eV": 1.92, "percent_on_the_guest": 23}, "lowest_empty_orbital": {"eV": 4.34, "percent_on_the_guest": 22}}, "-1": {"nearest_atoms_Å": {"Si": [2.15], "C": [2.58]}, "guest_off_its_site_Å": 0.94, "largest_move_of_a_host_atom_Å": 1.29, "the_cell's_moment_μB": 0, "highest_filled_orbital": {"eV": 2.53, "percent_on_the_guest": 56}, "lowest_empty_orbital": {"eV": 5.94, "percent_on_the_guest": 0}}}}, "DD-RSH-CAM": {"moments_and_shares": "Hirshfeld's and Voronoi's, in our DFT code", "nearest_atoms_of_the_replaced_atom_Å": {"C": [1.19]}, "by_charge": {"+1": {"nearest_atoms_Å": {"C": [1.77]}, "guest_off_its_site_Å": 0.93, "largest_move_of_a_host_atom_Å": 0.41, "the_cell's_moment_μB": 0, "highest_filled_orbital": {"eV": -0.07, "percent_on_the_guest": 0}, "lowest_empty_orbital": {"eV": 5.76, "percent_on_the_guest": 14}}, "0": {"nearest_atoms_Å": {"C": [1.89], "Si": [2.24]}, "guest_off_its_site_Å": 0.8, "largest_move_of_a_host_atom_Å": 0.68, "the_cell's_moment_μB": 1, "moment_on_the_guest_μB": 0.23, "highest_filled_orbital": {"eV": 2.06, "percent_on_the_guest": 25}, "lowest_empty_orbital": {"eV": 6.13, "percent_on_the_guest": 22}}, "-1": {"nearest_atoms_Å": {"Si": [2.13], "C": [2.64]}, "guest_off_its_site_Å": 0.9, "largest_move_of_a_host_atom_Å": 1.36, "the_cell's_moment_μB": 0, "highest_filled_orbital": {"eV": 2.78, "percent_on_the_guest": 60}, "lowest_empty_orbital": {"eV": 7.6, "percent_on_the_guest": 0}}}}}, "structure": {"host": {"relaxed_in": "r²SCAN", "relaxed_by": "our DFT code", "cell": {"a": 5.467, "b": 13.926, "c": 4.85}, "sites": [["Si", "8b", 0.097, 0.2023, 0], ["C", "4a", 0, 0, 0.0491], ["N", "8b", 0.0282, 0.0856, 0.0553], ["N", "8b", 0.1257, 0.228, 0.6543]], "starting_structure": "a calculated one from the Materials Project"}, "defect_in_r²SCAN": {"supercell_vectors_Å": [[10.935, 0.0, 0.0], [5.467, -6.963, -7.274], [5.467, 6.963, -7.274]], "the_16_nearest_atoms_from_the_guest_by_charge_Å": {"+1": [["C", 0.64, -1.56, -0.47], ["Si", 1.22, 1.88, -0.72], ["N", -0.04, 2.78, 0.04], ["N", 0.81, -2.71, -0.62], ["N", -2.38, -0.03, 2.07], ["C", -2.15, -1.2, 1.97], ["N", -2.74, 1.95, 0.04], ["N", 2.72, 1.98, 0.04], ["N", 1.36, 2.03, -2.39], ["N", 1.33, 2.02, 2.45], ["Si", -1.59, 3.0, -0.72], ["Si", 0.09, 3.01, 1.76], ["Si", -2.64, 1.61, 1.72], ["N", -1.89, -2.38, 1.9], ["N", -2.26, -0.04, -2.89], ["C", -2.01, -1.22, -2.87]], "0": [["C", 1.15, -1.36, -0.66], ["Si", 1.07, 1.89, -0.62], ["N", 0.9, -2.54, -0.67], ["N", -0.12, 2.94, 0.11], ["C", -2.22, -1.03, 2.06], ["N", -2.46, 0.15, 2.12], ["N", 2.61, 2.11, 0.11], ["N", 1.26, 2.14, -2.31], ["N", 1.24, 2.17, 2.53], ["N", -2.84, 2.15, 0.12], ["N", -1.96, -2.2, 2.05], ["Si", -1.67, 3.17, -0.64], ["Si", 0.01, 3.15, 1.82], ["C", -2.11, -1.05, -2.8], ["N", -2.38, 0.12, -2.82], ["Si", -2.72, 1.79, 1.79]], "-1": [["Si", 1.04, 1.76, -0.67], ["C", 1.74, -1.69, -0.62], ["N", 1.06, -2.69, -0.63], ["N", -0.03, 3.04, -0.01], ["C", -2.2, -1.13, 1.98], ["N", -2.59, 0.01, 2.03], ["N", 2.64, 2.06, 0.02], ["N", 1.31, 2.05, -2.39], ["N", -2.8, 2.11, 0.03], ["Si", 0.04, 3.09, 1.71], ["N", 1.3, 2.17, 2.46], ["N", -1.85, -2.28, 2.0], ["Si", -2.67, 1.67, 1.69], ["Si", -1.6, 3.13, -0.72], ["Si", 2.79, 1.73, 1.7], ["N", -2.28, 0.11, -2.9]]}}}, "notes": {"on all the methods": ["Charges from +1 to −1 were calculated, in a supercell of 84 atoms whose images lie 10.9 Å apart. There, at one mean-value k-point, away from Γ, VASP relaxed 74 defect structures with PBEsol, and then, with r²SCAN, the best at each charge that the defect held. A relaxation stops, often at its first step in the second functional, once it is predicted to gain under 4 meV more in the first or 8 meV in the second (16 after its first step), and that gain is counted. One that runs out of steps may have up to 50 meV left. The size correction (after Kumagai and Oba) uses a static permittivity of 5.0 to 8.9 by axis. Of the structures in PBEsol, 36 began from random distortions on the reported site, at charges of +1, 0 and −1. Where PBEsol left other forms near the best there, the lowest few were relaxed in r²SCAN too. Last, four in PBEsol began from the best structure of a nearby charge. That stage found no clearly lower state that is counted. Since the first supercell's size can decide between close structures, one more of them, at a charge of −1, was relaxed in r²SCAN in a larger one too. No clearly lower state came of that. Each of two sites of N had its own search through the charges. The numbers here are for the site N1, on which the defect costs least in r²SCAN, to within 0.05 eV, at a charge of 0.", "The levels on the other site are only for information, and are from r²SCAN's energies in the first supercell, counted from HSE06's valence-band top. On N2 it costs 0.81 eV more in mid-gap, and has (+1/0) at 3.52 eV; (0/−1) at 3.61 eV; (−1/−2) at 5.47 eV.", "Only the nearest neighbours are listed, so longer bonds may be left out.", "An element's sites are numbered in the order in which the structure lists them.", "Every value leaves out spin–orbit coupling, which in r²SCAN hardly changes the host's gap.", "The host was relaxed with its symmetry kept. On a coarser k-mesh that both codes took, VASP's gap with the supercell's PAW files differs from our DFT code's in HSE06 by +0.001 eV (+0.0%), and in DD-RSH-CAM by +0.026 eV (+0.4%).", "DD-RSH-CAM's share of exact exchange comes from the electronic permittivity in r²SCAN, and wasn't made self-consistent. Fitted to the screening in the random-phase approximation on r²SCAN's bands, its inverse range is 1.31 Å⁻¹.", "The search can still miss a lower structure. In 91 settled defects of a random sample, twelve further random starting structures at each charge that they held lowered the least energy at some Fermi level by over 0.1 eV in 11, in r²SCAN's first supercell. The median of those falls was 0.4 eV (17% of the gap), and the largest 1.9 eV. Counting unstable charges too, 27 of 424 states fell by over 0.1 eV. This record's values include no such further random structures.", "To scale any error here, 0.1 eV is 1.7% of this crystal's gap in HSE06. The tests and other runs of ours that the methods' notes cite mostly used earlier builds of the programs."], "on r²SCAN": ["Aligned by the mean electrostatic potential, HSE06's valence-band top lies 0.61 eV below r²SCAN's, and its conduction-band bottom 0.23 eV above r²SCAN's, whose gap is 4.94 eV with the supercell's settings. Unless it is said below, a deep level stays put while those edges move, so its depth changes by that edge's shift.", "With r²SCAN, VASP also relaxed the states that are stable or nearly so in a larger supercell, of 168 atoms whose images lie 13.9 Å apart, and corrected them likewise. That changed their energies by −0.01 eV at +1, −0.01 eV at 0 and −0.03 eV at −1. The results include those changes, while the structures and the relaxation that follows a capture are the first cell's. Any other charge takes the change of the nearest one that was repeated. Counting from the valence-band top, the first cell alone gave (+1/0) at 2.51 eV; (0/−1) at 3.64 eV.", "At a charge of +1, it has 1 C at 1.75 Å and 1 Si at 2.35 Å, where N had 1 C at 1.20 Å and 1 Si at 1.69 Å, and lies 0.9 Å off the site. At a charge of 0, with one unpaired electron and 90% of the atoms' spin on one C, one Se and one N, it has 1 C at 1.90 Å and 1 Si at 2.26 Å, where N had 1 C at 1.20 Å and 1 Si at 1.69 Å, and lies 0.8 Å off the site, and one C atom has moved 0.7 Å off its site. At a charge of −1, it has 1 Si at 2.15 Å and 1 C at 2.51 Å, where N had 1 C at 1.20 Å and 1 Si at 1.69 Å, and lies 0.9 Å off the site, and one C atom has moved 1.3 Å away from the defect's site.", "By these energies the crystal can't form from N₂ at 1000 K and 1 bar (−1.03 eV for N), so, of the growths that its competing phases allow, the one that needs the least of that gas is taken, whether or not it is the best. These energies put the crystal 82 meV per atom above its competing phases of other formulas, so it is taken as level with them, which narrows the chemical potentials' range or fixes them.", "At a charge of +1 the defect can capture an electron from the conduction-band bottom, which frees 3.27 eV. The atoms then move, by 3.4 amu^½ Å in mass-weighted distance, and give 1.54 eV to phonons, so the emission peaks at 1.73 eV. Of that relaxation, 0.25 eV is the correction for the cell's size, mostly for the ions' polarisation beyond it. The motion and its forces are only those within the cell. By the forces that set off that motion, the phonons' mean energy is 95 meV, and so the Huang–Rhys factor is 16. That makes the band 0.90 eV wide at half its height in the cold, and 0.92 eV at 300 K. The two states' parabolas cross 0.48 eV up, which is the classical barrier to capture without light. Any error in HSE06's gap passes into these energies. Stiff modes rule the phonons' mean energy, so the Huang–Rhys factor is a lower bound. The electron is taken from its band's edge, though by this method it first traps itself in this crystal, by 1.38 eV, which would lower the zero-phonon line by as much. In our tests of an earlier version of this method in GaN, emission peaks were 0.15 to 0.9 eV too low, or 4 to 26% of its gap.", "No growth is in equilibrium with so unstable a crystal. ", "The supercell's shape and volume were held, and the strain around this Se reaches its images, so the formation energies may be too high or too low.", "HSE06 often makes so wide a gap too narrow, by a few tenths of an eV or, in the widest, by over 2 eV, so levels may lie further from one edge or both than is given, and one just inside the true gap may be missed. The edges' error also passes into the formation energies of charged states, and of those with a shallow or localised carrier.", "The chemical potentials rest on energies at 0 K in r²SCAN, by our DFT code, of the elements, the host and any competing phases, each relaxed within its symmetry and searched for lower magnetic states in small cells. Those phases were picked from lists of known and predicted crystals by earlier calculations and learned potentials' estimates, so one may have been missed. Unmeasured cells that seem to be only the host with a little of the guest weren't counted."], "on HSE06": ["Our DFT code then relaxed the perfect cell and three of the defect's structures in HSE06, on the same lattice. The perfect cell's atoms moved by up to 0.01 Å, which gained 0.07 eV, and the defect's structures were given the same moves beforehand. The valence-band top and the gap of 5.78 eV are HSE06's by our DFT code for the crystal's own cell, whose atoms were relaxed likewise, but on a k-mesh and with its symmetry kept. That widened the gap by 0.01 eV.", "At each structure's end our DFT code searched for a lower electronic state, with the net spin free. The atoms were held in that search, so it can miss a state that is lower only once they have moved. For the states that count it found none more than 0.03 eV lower.", "With r²SCAN, VASP also relaxed the states that are stable or nearly so in a larger supercell, of 168 atoms whose images lie 13.9 Å apart, and corrected them likewise. That changed their energies by −0.01 eV at +1, −0.01 eV at 0 and −0.03 eV at −1. HSE06 wasn't run in that cell, and its energies at those charges are given the same changes. Any other charge takes the change of the nearest one that was repeated.", "As the Fermi level rises through the gap, the defect's charge goes from +1 to 0, then −1. (+1/0) lies 2.57 eV above the valence-band top and 3.21 eV below the conduction-band bottom. (0/−1) lies 3.63 eV above the valence-band top and 2.16 eV below the conduction-band bottom.", "Counting from the valence-band top, the study from r²SCAN's energies, in HSE06's gap of 5.77 eV on r²SCAN's structure, has (+1/0) at 2.51 eV; (0/−1) at 3.63 eV.", "At a charge of +1, it has 1 C at 1.75 Å and 1 Si at 2.32 Å, where N had 1 C at 1.20 Å and 1 Si at 1.69 Å, and lies 0.9 Å off the site. At a charge of 0, with one unpaired electron and 84% of the atoms' spin on one C, one Se and one N, it has 1 C at 1.89 Å and 1 Si at 2.25 Å, where N had 1 C at 1.20 Å and 1 Si at 1.69 Å, and lies 0.8 Å off the site, and one C atom has moved 0.7 Å off its site. At a charge of −1, it has 1 Si at 2.15 Å and 1 C at 2.58 Å, where N had 1 C at 1.20 Å and 1 Si at 1.69 Å, and lies 0.9 Å off the site, and one C atom has moved 1.3 Å away from the defect's site.", "The defect's own relaxation in HSE06 gained 0.02 eV at +1, 0.02 eV at 0 and 0.04 eV at −1.", "At a charge of +1 the defect can capture an electron from the conduction-band bottom, which frees 3.21 eV. The atoms then move, by 3.3 amu^½ Å in mass-weighted distance, and give 1.56 eV to phonons, so the emission peaks at 1.65 eV. Of that relaxation, 0.25 eV is the correction for the cell's size, mostly for the ions' polarisation beyond it. The motion and its forces are only those within the cell. By the forces that set off that motion, the phonons' mean energy is 103 meV, and so the Huang–Rhys factor is 15. That makes the band 0.94 eV wide at half its height in the cold, and 0.96 eV at 300 K. The two states' parabolas cross 0.44 eV up, which is the classical barrier to capture without light. Any error in HSE06's gap passes into these energies. Stiff modes rule the phonons' mean energy, so the Huang–Rhys factor is a lower bound. This hybrid's light, as it's calculated here, wasn't checked against measurement.", "HSE06 often makes so wide a gap too narrow, by a few tenths of an eV or, in the widest, by over 2 eV, so levels may lie further from one edge or both than is given, and one just inside the true gap may be missed."], "on DD-RSH-CAM": ["Our DFT code then relaxed the perfect cell and three of the defect's structures in DD-RSH-CAM, on the same lattice. The perfect cell's atoms moved by up to 0.05 Å, which gained 0.36 eV, and the defect's structures were given the same moves beforehand. The valence-band top and the gap of 7.46 eV are DD-RSH-CAM's by our DFT code for the crystal's own cell, whose atoms were relaxed likewise, but on a k-mesh and with its symmetry kept. That widened the gap by 0.04 eV. DD-RSH-CAM's share of exact exchange falls from 100% at short range to 30% at long range, which is the inverse of the crystal's electronic permittivity, and is half way between at 0.4 Å.", "At each structure's end our DFT code searched for a lower electronic state, with the net spin free. The atoms were held in that search, so it can miss a state that is lower only once they have moved. For the states that count it found none more than 0.03 eV lower.", "With r²SCAN, VASP also relaxed the states that are stable or nearly so in a larger supercell, of 168 atoms whose images lie 13.9 Å apart, and corrected them likewise. That changed their energies by −0.01 eV at +1, −0.01 eV at 0 and −0.03 eV at −1. DD-RSH-CAM wasn't run in that cell, and its energies at those charges are given the same changes. Any other charge takes the change of the nearest one that was repeated.", "As the Fermi level rises through the gap, the defect's charge goes from +1 to 0, then −1. (+1/0) lies 3.51 eV above the valence-band top and 3.95 eV below the conduction-band bottom. (0/−1) lies 4.57 eV above the valence-band top and 2.89 eV below the conduction-band bottom.", "Counting from the valence-band top, the study from r²SCAN's energies, in HSE06's gap of 5.8 eV, has (+1/0) at 2.51 eV; (0/−1) at 3.63 eV. That puts (+1/0) 3.27 eV and (0/−1) 2.15 eV below HSE06's conduction-band bottom.", "At a charge of +1, it has 1 C at 1.77 Å and 1 Si at 2.32 Å, where N had 1 C at 1.19 Å and 1 Si at 1.69 Å, and lies 0.9 Å off the site. At a charge of 0, with one unpaired electron and 86% of the atoms' spin on one C, one Se and one N, it has 1 C at 1.89 Å and 1 Si at 2.24 Å, where N had 1 C at 1.19 Å and 1 Si at 1.69 Å, and lies 0.8 Å off the site. At a charge of −1, it has 1 Si at 2.13 Å, where N had 1 C at 1.19 Å and 1 Si at 1.69 Å (of which 1 C is now 2.64 Å away), and lies 0.9 Å off the site, and one C atom has moved 1.4 Å away from the defect's site.", "The defect's own relaxation in DD-RSH-CAM gained 0.09 eV at +1, 0.09 eV at 0 and 0.20 eV at −1.", "At a charge of +1 the defect can capture an electron from the conduction-band bottom, which frees 3.95 eV. The atoms then move, by 3.2 amu^½ Å in mass-weighted distance, and give 1.68 eV to phonons, so the emission peaks at 2.26 eV. Of that relaxation, 0.26 eV is the correction for the cell's size, mostly for the ions' polarisation beyond it. The motion and its forces are only those within the cell. By the forces that set off that motion, the phonons' mean energy is 115 meV. That makes the band 1.03 eV wide at half its height in the cold, and 1.05 eV at 300 K. The two states' parabolas cross 0.76 eV up, which is the classical barrier to capture without light. Any error in DD-RSH-CAM's gap passes into these energies. Stiff modes rule the phonons' mean energy, and far softer ones the atoms' motion, so that Huang–Rhys factor can't be trusted. This hybrid's light, as it's calculated here, wasn't checked against measurement."]}, "run_times": ["HSE06 single point, with a search for lower states, in our DFT code, 2 runs (84 atoms): 262 to 707 s each on 8 vCPUs (AMD EPYC, Intel Xeon).", "HSE06 relaxation, with a search for lower states, in our DFT code, 4 runs (84 atoms): 236 to 946 s each on 8 vCPUs (AMD EPYC, Intel Xeon).", "HSE06 band edges of the host in our DFT code (14 atoms): 15 s on 16 vCPUs (AMD EPYC).", "HSE06 relaxation of the host's own cell in our DFT code (14 atoms): 46 s on 8 vCPUs (Intel Xeon).", "HSE06 band edges of the host in our DFT code (14 atoms): 40 s on 8 vCPUs (AMD EPYC).", "DD-RSH-CAM single point, with a search for lower states, in our DFT code, 2 runs (84 atoms): 283 to 826 s each on 8 vCPUs (AMD EPYC, Intel Xeon).", "DD-RSH-CAM relaxation, with a search for lower states, in our DFT code, 4 runs (84 atoms): 471 to 4,981 s each on 8 vCPUs (AMD EPYC, Intel Xeon).", "DD-RSH-CAM band edges of the host in our DFT code (14 atoms): 22 s on 16 vCPUs (AMD EPYC).", "DD-RSH-CAM relaxation of the host's own cell in our DFT code (14 atoms): 86 s on 8 vCPUs (AMD EPYC).", "DD-RSH-CAM band edges of the host in our DFT code (14 atoms): 120 s on 8 vCPUs (Intel Xeon).", "HSE06 single point of a reference in our DFT code, 2 runs (2 to 3 atoms): 8 to 26 s each on 8 vCPUs (AMD EPYC).", "r²SCAN single point, with a search for lower states, in our DFT code, 4 runs (84 atoms): 34 to 84 s each on 8 vCPUs (AMD EPYC, Intel Xeon).", "r²SCAN single point of a reference in our DFT code, 2 runs (2 to 3 atoms): 3 to 4 s each on 8 vCPUs (AMD EPYC).", "G₀W₀ of the host in our DFT code (14 atoms): 20 s on 16 vCPUs (Intel Xeon).", "G₀W₀ of a doped supercell in our DFT code, 2 runs (84 atoms): 51 to 139 s each on 16 vCPUs (AMD EPYC, Intel Xeon)."]}